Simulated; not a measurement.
{"reaction": "Nb(vinyl)Cl4 → NbCl4 + vinyl", "what": "Loss of vinyl from tetrachloro(vinyl)niobium as a radical, in the gas", "ligands": {"vinyl": "vinyl"}, "about": "Each species is calculated as one uncharged molecule in vacuum, in its lowest form found, whatever its form in a real solid, liquid or vapour. Molecules are chosen to fill series, and some have never been made.", "series": ["Loss of X from NbCl4X as a radical, in the gas"], "method": {"program": "The DFT code, in Gaussian basis sets, with all electrons and scalar relativity (X2C).", "structures": "Shapes, conformers and spins were searched with the learned potential OrbMol-v2. The lowest few of each spin were then relaxed in PBE0-D3(BJ), which also gave the harmonic vibrations. That used x2c-TZVPPall on C and H, and the energies' basis on other atoms.", "energies": "Single points on those structures, each with a search for lower electronic states, in x2c-TZVPPall (quadruple zeta from K on) with added diffuse functions, and with no counterpoise correction. Open shells are unrestricted, and so is a singlet where that lowers it. Each species has the spin that is lowest in ωB97M-V, which is the main method. ωB97M(2) is a double hybrid. Its second-order term can fail badly for a partly filled d shell, above all in the first row.", "CCSD(T)": "On restricted Hartree–Fock orbitals, in x2c-TZVPPall, plus MP2's change on going to x2c-QZVPPall with added diffuse functions. Hf to Hg instead have cc-pwCVTZ-PP and cc-pwCVQZ-PP, with core potentials. The valence is correlated, with any shells just under it, and the rest is frozen. It isn't extrapolated to a complete basis.", "thermal_terms": "An ideal gas at 1 bar, of rigid rotors with PBE0-D3(BJ)'s unscaled harmonic vibrations. The entropy of modes under about 100 cm⁻¹ is damped by Grimme's formula. Only one conformer counts, so entropies and free energies of floppy molecules are rough. All the methods share these terms, and the spin–orbit shift.", "charges_and_bond_orders": "Intrinsic charges and spin populations come from the DFT code's own form of intrinsic atomic orbitals, and bond orders are Wiberg–Mayer indices in similar orbitals.", "spin_orbit_coupling": "Its shift is that of self-consistent two-component PBE0, in a triple-zeta basis with spin–orbit core potentials on heavy atoms. A light degenerate radical has its first-order lowering instead, and a free F, Cl or Br atom has its hydride's shift plus that lowering (an atom's from the DFT code's built-in PBE atom)."}, "check_against_measurements": "This reaction counts as unchecked, as the check had too few cases like it. On 30 measured transition metals' bond enthalpies (nearly all to F, Cl or methyl, and none of them to Zr or Hf), ωB97M-V is off by a mean of 18 kJ/mol (4.8%), and passes the marks that were set beforehand.", "check_of_the_search": "Of 139 random reactions that were searched again, with 2.5 times the effort and other random starts, 0 of 263 species and 2 of 32 saddles came out over 4 kJ/mol lower. The largest fall in a barrier was 41 kJ/mol (13%). The reaction enthalpies moved by a mean of 0.1 kJ/mol (0.04%). That leaves out 1 whose repeat hadn't ended.", "products_less_reactants": {"enthalpy_at_298_K_kJ_per_mol": {"ωB97M-V": 185.8, "PBE0-D3(BJ)": 192.1, "r²SCAN-D4": 195.0, "ωB97M(2)": 202.5, "CCSD(T)": 200.9}, "agreement": "The 5 values agree on its sign. They span 17 kJ/mol, or 9% of ωB97M-V's.", "its_parts_kJ_per_mol": {"ωB97M-V electronic energy": 197.2, "spin–orbit shift": -0.2, "PBE0-D3(BJ) zero-point energy": -14.0, "heating to 298 K": 2.8}, "PBE0-D3(BJ)_entropy_at_298_K_J_per_mol_K": 172, "ωB97M-V_Gibbs_energy_at_1_bar_kJ_per_mol": {"298 K": 134, "500 K": 100, "700 K": 66}, "D3(BJ)_dispersion's_part_of_PBE0's_value_kJ_per_mol": 15.5}, "the_broken_bond_in_PBE0-D3(BJ)": {"ligand": "vinyl", "distances_Å": {"Nb–C": 2.121}, "bond_order": 0.92, "relaxed_force_constant_N_per_m": 195, "ligand's_intrinsic_charge_e": -0.17, "ligand's_Bader_charge_e": -0.29, "electronic_energy_to_part_the_unrelaxed_fragments_kJ_per_mol": 292, "their_relaxation_afterwards_kJ_per_mol": {"the rest": -72, "the ligand": -16}}, "ceilings_on_the_rate": {"method": "A rough ceiling, as no path was searched: the equilibrium constant, times the rate at which the two products would rejoin if every collision of hard spheres 5 Å across did so, and at most kT/h. A barrier to rejoining, a change of spin or the need to line up makes the real rate lower, perhaps by powers of ten. It's the forward rate alone, in the high-pressure limit, so a small molecule at a reactor's pressure can be far slower, and a surface far faster. The rates aren't checked against measurements, and an error of 10 kJ/mol changes one 8-fold at 300 °C. The methods share their entropies, whose error can be tenfold too, and isn't in the spread.", "200 °C": {"log10_of_the_rate_per_s": {"ωB97M-V": -1.6, "PBE0-D3(BJ)": -2.3, "r²SCAN-D4": -2.6, "ωB97M(2)": -3.5, "CCSD(T)": -3.3}, "spread_across_methods_in_powers_of_ten": 1.8, "in_ωB97M-V": {"set_by": "the products' parting", "ΔH_kJ_per_mol": 184, "log10_of_the_prefactor_of_exp(−ΔH/RT)_per_s": 18.8}}, "300 °C": {"log10_of_the_rate_per_s": {"ωB97M-V": 1.9, "PBE0-D3(BJ)": 1.3, "r²SCAN-D4": 1.1, "ωB97M(2)": 0.4, "CCSD(T)": 0.5}, "spread_across_methods_in_powers_of_ten": 1.5, "in_ωB97M-V": {"set_by": "the products' parting", "ΔH_kJ_per_mol": 183, "log10_of_the_prefactor_of_exp(−ΔH/RT)_per_s": 18.6}}, "400 °C": {"log10_of_the_rate_per_s": {"ωB97M-V": 4.4, "PBE0-D3(BJ)": 3.9, "r²SCAN-D4": 3.7, "ωB97M(2)": 3.1, "CCSD(T)": 3.2}, "spread_across_methods_in_powers_of_ten": 1.3, "in_ωB97M-V": {"set_by": "the products' parting", "ΔH_kJ_per_mol": 182, "log10_of_the_prefactor_of_exp(−ΔH/RT)_per_s": 18.5}}}, "species": [{"species": "Nb(vinyl)Cl4", "name": "tetrachloro(vinyl)niobium", "formula": "C2H3Cl4Nb", "spin": "singlet", "starts_relaxed": {"by the learned potential": 32, "by DFT, until clearly higher": 1}, "in_PBE0-D3(BJ)": {"bonds_to_the_centre": [{"ligand": "vinyl", "count": 1, "distances_Å": {"Nb–C": 2.121}, "bond_order": 0.92, "relaxed_force_constant_N_per_m": 195, "ligand's_intrinsic_charge_e": -0.17}, {"ligand": "Cl", "count": 2, "distances_Å": {"Nb–Cl": 2.269}, "bond_order": 1.04, "relaxed_force_constant_N_per_m": 241, "ligand's_intrinsic_charge_e": -0.26}, {"ligand": "Cl", "count": 2, "distances_Å": {"Nb–Cl": 2.313}, "bond_order": 0.93, "relaxed_force_constant_N_per_m": 212, "ligand's_intrinsic_charge_e": -0.31}], "angles_degrees": {"C–Nb–Cl": [82, 86, 119], "Cl–Nb–Cl": [93, 122, 167]}, "centre's_charge_e": {"intrinsic": 1.3, "Bader": 2.35}, "dipole_moment_D": 1.68, "highest_filled_level_eV": -8.33, "orbital_gap_eV": 4.52, "zero_point_energy_kJ_per_mol": 123.2, "entropy_at_298_K_J_per_mol_K": 439, "strongest_harmonic_infrared_bands_[cm⁻¹,km/mol]": [[399, 223], [437, 100], [476, 68], [533, 60], [1006, 26]], "atoms_Å": "Nb 0.000 0.000 0.000; C -0.308 0.891 -2.910; C 0.292 0.023 -2.101; H -0.872 1.742 -2.543; H -0.267 0.774 -3.990; H 0.835 -0.821 -2.522; Cl -2.066 0.447 0.825; Cl -0.506 -2.217 -0.426; Cl 1.731 -0.545 1.359; Cl 0.594 2.228 -0.070"}}, {"species": "NbCl4", "name": "niobium tetrachloride", "formula": "Cl4Nb", "spin": "doublet", "⟨S²⟩_in_ωB97M-V": 0.753, "starts_relaxed": {"by the learned potential": 16, "by DFT, until clearly higher": 5}, "in_PBE0-D3(BJ)": {"bonds_to_the_centre": [{"ligand": "Cl", "count": 4, "distances_Å": {"Nb–Cl": 2.266}, "bond_order": 1.05, "relaxed_force_constant_N_per_m": 267, "ligand's_intrinsic_charge_e": -0.29}], "angles_degrees": {"Cl–Nb–Cl": [106, 118]}, "centre's_charge_e": {"intrinsic": 1.18, "Bader": 2.12}, "centre's_intrinsic_spin_population": 0.91, "dipole_moment_D": 0.0, "highest_filled_level_eV": -6.36, "orbital_gap_eV": 2.58, "zero_point_energy_kJ_per_mol": 13.0, "entropy_at_298_K_J_per_mol_K": 378, "strongest_harmonic_infrared_bands_[cm⁻¹,km/mol]": [[109, 4], [415, 103], [442, 233]], "atoms_Å": "Nb 0.000 0.000 0.000; Cl 0.593 -2.025 -0.827; Cl -2.192 0.345 0.462; Cl 0.523 1.496 -1.620; Cl 1.076 0.185 1.986"}}, {"species": "vinyl", "name": "vinyl radical", "formula": "C2H3", "smiles": "[CH]=C", "spin": "doublet", "⟨S²⟩_in_ωB97M-V": 0.762}], "run_times": ["search over shapes, conformers and spins, with the learned potential OrbMol-v2, 3 runs (5 to 10 atoms): 14 to 65 s each on 4 vCPUs (AMD EPYC).", "PBE0-D3(BJ) relaxations and vibrations, in the DFT code (10 atoms): 234 s on 8 vCPUs (Intel Xeon).", "single points in four functionals, with PBE0's charges and bond orders, in the DFT code (10 atoms): 141 s on 8 vCPUs (AMD EPYC).", "PBE0-D3(BJ) relaxations and vibrations, in the DFT code, 2 runs (5 atoms): 19 to 1,064 s each on 4 vCPUs (AMD EPYC).", "single points in four functionals, with PBE0's charges and bond orders, in the DFT code, 2 runs (5 atoms): 16 to 100 s each on 4 vCPUs (AMD EPYC).", "PBE0 single points without and with spin–orbit coupling, in the DFT code, 3 runs (5 to 10 atoms): 5 to 57 s each on 4 vCPUs (AMD EPYC).", "CCSD(T) in a triple-zeta basis, and MP2 in a quadruple-zeta one, in the DFT code (10 atoms): 114 s on 16 vCPUs (Intel Xeon).", "CCSD(T) in a triple-zeta basis, and MP2 in a quadruple-zeta one, in the DFT code (5 atoms): 465 s on 8 vCPUs (AMD EPYC).", "CCSD(T) in a triple-zeta basis, and MP2 in a quadruple-zeta one, in the DFT code (5 atoms): 8 s on 4 vCPUs (AMD EPYC).", "PBE0-D3(BJ) single points of the two unrelaxed fragments, in the DFT code (5 atoms): 21 s on 4 vCPUs (AMD EPYC)."]}